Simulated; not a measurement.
{"formula": "Zn3FeInO6", "space_group": "R3m", "property": "piezoelectric response", "method": {"name": "r²SCAN+U (U = 2.5 eV on Fe), from the Berry phases and stresses of strained cells, the Born charges and the vibrations at Γ, at 0 K, with those charges from Berry phases, and with the electronic permittivity in HSE06, in its magnetic order and averaged over that order's domains", "program": "dft", "known_error": "In our tests of r²SCAN on three crystals like wurtzite, d₃₃ was 2 to 20% from the measured one, and a soft crystal's coefficients, or those whose electrons' and atoms' parts largely cancel, can be much further off; none of those tests was on a magnet."}, "notes": ["Perturbation theory here doesn't take r²SCAN with spin, so the electronic permittivity, on which k² and g rest in part, is HSE06's. In our tests HSE06's electronic permittivity was 5% below the measured one in MnO, and 7 to 25% below PBEsol+U's in four oxides.", "The coefficients are the independent ones of one structural domain, in Voigt's notation, with x along a and y in the plane of a and b. e is for a held strain, and d for a free crystal. Both change sign in the inverted crystal.", "The remaining notes are on the crystal's structure and ground state.", "In our tests on oxides, the gap in r²SCAN with a U missed measured ones by 0.5 eV on average, and was about as often too wide as too narrow.", "r²SCAN+U can choose the wrong magnetic order, or give one to a crystal that really has none."], "caution": "The crystal's structure or ground state is in some doubt; see the notes after the results.", "structure": {"cell": {"a": 3.297, "c": 41.678}, "sites": [["Zn", "3a", 0, 0, 0], ["Zn", "3a", 0, 0, 0.1261], ["Zn", "3a", 0, 0, 0.521], ["Fe", "3a", 0, 0, 0.3964], ["In", "3a", 0, 0, 0.2605], ["O", "3a", 0, 0, 0.0633], ["O", "3a", 0, 0, 0.1734], ["O", "3a", 0, 0, 0.348], ["O", "3a", 0, 0, 0.4451], ["O", "3a", 0, 0, 0.568], ["O", "3a", 0, 0, 0.9532]], "relaxed_in": "r²SCAN+U (U = 2.5 eV on Fe)", "starting_structure": "a calculated one, made by putting other elements into a structure from the Materials Project or the Crystallography Open Database and relaxing it with the learned potential PET-OMat"}, "values": {"largest_longitudinal_e_C_per_m2": 0.4, "largest_longitudinal_d_pC_per_N": 2.4, "largest_shear_d_pC_per_N": 3.6, "size_of_hydrostatic_d_pC_per_N": 0.6, "largest_longitudinal_g_mV_m_per_N": 21.8, "largest_thickness_coupling_k2_percent": 0.6, "largest_shear_thickness_coupling_k2_percent": 0.8, "largest_clamped_film_e31f_C_per_m2": 0.27, "largest_harvesting_figure_GPa": 0.71, "e_C_per_m2": {"e15": -0.09, "e22": 0.11, "e31": -0.08, "e33": 0.4}, "d_pC_per_N": {"d15": -2.2, "d22": 1.3, "d31": -0.9, "d33": 2.4}, "elastic_constants_GPa": {"C11": 243, "C12": 146, "C13": 112, "C33": 255, "C44": 47.7, "C14": -4.7}}, "ground_state": {"method": "r²SCAN+U", "program": "dft", "energy_above_hull_meV_per_atom": 10, "magnetic_order": "antiferromagnetic"}, "notes_on_the_results": {"notes": ["The longitudinal e is largest in size along c, at +0.40 C/m². Of that, −0.13 comes from the electrons with the atoms held, and +0.53 from the atoms' shifts, to which the vibration at 349 cm⁻¹ (59% O and 39% Fe, by kinetic energy) gives +0.29.", "A plate's most nearly longitudinal thickness vibration has a coupling k² of up to 0.6%, with the plate's normal along c. Along it, the static permittivity with the cell held is 12.1, and the stiffness against stretching is 255 GPa. A shear thickness vibration's k² is up to 0.8%, with the normal along (x, y, z) = (0.00, −0.59, 0.81). Its motion is along (x, y, z) = (0.00, 0.85, 0.53), with an e of 0.23 C/m² in size and a stiffness at zero field of 64.6 GPa. The static permittivity along that normal is 11.3.", "In a film that its substrate holds in the plane, the transverse coefficient e₃₁,f, which is the charge on its faces for a stretch in the plane, is up to 0.27 C/m² in size, with the film's normal along (x, y, z) = (0.00, 0.09, 1.00). With that normal, e₃₁,f is −0.27 C/m² for a stretch along (x, y, z) = (1.00, 0.00, 0.00), against −0.24 for one across that. Of the −0.27, +0.11 comes from the electrons with the atoms held, and −0.38 from the atoms' shifts, to which the vibration at 349 cm⁻¹ (59% O and 39% Fe, by kinetic energy) gives −0.22. The harvesting figure e₃₁,f²/ε is up to 0.71 GPa, with the normal along (x, y, z) = (0.65, 0.65, 0.41), where e₃₁,f is 0.25 C/m² in size and the film's relative permittivity is 10.3.", "In size, the largest longitudinal d is 2.4 pC/N, along c. The largest voltage coefficient g of a plate with electrodes on its faces, which is d over the free crystal's permittivity, both along its normal, is 21.8 mV m/N, along c. The largest shear coefficient of any cut is 3.6 pC/N in size, with the field along (x, y, z) = (0.00, −0.57, 0.82), and the shear in a plane that contains the field. The hydrostatic coefficient, which is the polarisation that an equal pressure on all sides gives, is 0.6 pC/N in size. For a field along the polar axis, in whichever sense gives the larger result, the least of the three principal strain coefficients is −0.9 pC/N.", "For comparison, the crystal was relaxed again and calculated wholly in PBEsol, with a U of 3.5 eV on Fe. Its volume there is 0.3% smaller. Its gap on the k-mesh is then 1.33 eV. That gives a largest longitudinal e of 0.39 C/m² and d of 2.4 pC/N. That relaxation, and any run in PBEsol with phonons or Berry phases, count in this record's times, but not in its values.", "The remaining notes are on the crystal's structure and ground state.", "A non-collinear magnetic order, of which none was calculated, is likely to be lower.", "In its magnetic order, a distortion shifts atoms by up to 0.02 Å, which is averaged out in the structure that is given."]}, "run_times": {"this_property": ["r²SCAN+U finite-difference Γ-point phonons with their ground state (22 atoms, 60 k-points, spin-polarised): 8.0 min on 16 vCPUs (AMD EPYC).", "r²SCAN+U single point with Berry-phase polarisation, 54 runs (22 atoms, spin-polarised): from 17 s to 48 s (both of those: 90 k-points) on 16 vCPUs (AMD EPYC), summing to 25 min.", "HSE06 single point (22 atoms, 18 k-points, spin-polarised): 36 s on 16 vCPUs (AMD EPYC).", "HSE06 DFPT permittivity and Born charges with their ground state (22 atoms, 18 k-points, further k-points of its own for the field's response, spin-polarised): 6.9 min on 32 vCPUs (AMD EPYC).", "PBEsol+U single point (22 atoms, 40 k-points, spin-polarised): 28 s on 4 vCPUs (AMD EPYC).", "PBEsol+U single point (22 atoms, 140 k-points, spin-polarised): 16 s on 16 vCPUs (AMD EPYC).", "PBEsol+U relaxation (22 atoms, 40 k-points, spin-polarised, 7 steps): 19 s on 16 vCPUs (AMD EPYC).", "PBEsol+U single point with band energies, 2 runs (22 atoms, 140 k-points, spin-polarised): 21 s (bands at 25 k-points) and 50 s (bands at 102 k-points) on 16 vCPUs (AMD EPYC).", "PBEsol+U DFPT Γ-point phonons, permittivity and Born charges with their ground state (22 atoms, 96 k-points, further k-points of its own for the field's response, spin-polarised): 4.4 min on 16 vCPUs (AMD EPYC).", "PBEsol+U single point with Berry-phase polarisation, 9 runs (22 atoms, 180 k-points, spin-polarised): 12 to 29 s each on 16 vCPUs (AMD EPYC), summing to 3.2 min.", "Together these used 15 vCPU-hours."]}}